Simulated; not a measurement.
{"formula": "Ag4Au3Ge", "space_group": "Immm", "property": "relaxed structure and formation energy", "method": {"name": "r²SCAN", "program": "dft", "known_error": "On alloys and other crystals with few anions or none in our tests, it missed measured formation enthalpies by 0.05 eV per atom and volumes by 1.5% on average. Its competing phases and elements may have used any of our builds. Put on one zero, their energies agreed within 0.13 meV per atom in nine of ten, but about one magnetic run in fifty ended in another state."}, "notes": ["The values with spin–orbit coupling rest on a further run, with no atom moved. All the others leave it out.", "The hull is built from a list of measured and predicted phases of these elements, in the same method. Most of those were relaxed by a learned potential and then loosely by DFT, which in a few left the potential's cell as it was.", "In our tests the cohesive energies of 22 transition metals missed by 0.4 eV per atom on average, and a compound carries its elements' errors in proportion.", "The states at the Fermi level are averaged over about 0.1 eV.", "A label such as Ag1 counts that element's sites, in the structure's order.", "The formation energy is relative to fcc Ag, fcc Au and diamond Ge.", "Our list of phases has no other structure of this formula, so none was compared."], "structure": {"cell": {"a": 4.827, "b": 4.82, "c": 12.087}, "sites": [["Ag", "4i", 0, 0, 0.2491], ["Ag", "4j", 0.5, 0, 0.1236], ["Au", "2a", 0, 0, 0], ["Au", "4j", 0.5, 0, 0.3753], ["Ge", "2c", 0.5, 0.5, 0]], "relaxed_in": "r²SCAN", "before_relaxation": {"source": "a calculated one from the Alexandria database", "space_group": "Immm", "cell": {"a": 4.778, "b": 4.787, "c": 12.674}, "sites": [["Ag", "4i", 0, 0, 0.2485], ["Ag", "4j", 0.5, 0, 0.1232], ["Au", "2a", 0, 0, 0], ["Au", "4j", 0.5, 0, 0.3762], ["Ge", "2c", 0.5, 0.5, 0]]}}, "values": {"formation_energy_eV_per_atom": 0.05, "energy_above_hull_meV_per_atom": 115, "cohesive_energy_eV_per_atom": 3.15, "band_gap_eV": 0.0, "states_at_fermi_level_per_eV_per_atom": 0.3, "unenhanced_sommerfeld_coefficient_mJ_per_K2_per_mol_of_atoms": 0.7, "density_g_per_cm3": 12.93, "volume_Å3_per_atom": 17.58, "magnetic_order": "none", "formation_energy_with_spin_orbit_eV_per_atom": 0.053, "band_gap_with_spin_orbit_eV": 0.0, "states_at_fermi_level_with_spin_orbit_per_eV_per_atom": 0.3, "dimensions_of_bonding": 3, "is_polar": false, "nearest_neighbours_Å": {"Ag–Au": 2.84, "Ag–Ge": 2.84}, "neighbours": {"Ag1": "5 Au (2 at 2.84, 2 at 2.86 and 1 at 3.01 Å), 4 Ag (2 at 2.85 and 2 at 2.86 Å) and 1 Ge at 3.03 Å", "Ag2": "2 Ge at 2.84 Å, 3 Au (2 at 2.84 and 1 at 3.04 Å) and 5 Ag (2 at 2.85, 2 at 2.86 and 1 at 2.99 Å)", "Au1": "6 Ag (4 at 2.84 and 2 at 3.01 Å) and 4 Au at 2.84 Å", "Au2": "5 Ag (2 at 2.84, 2 at 2.86 and 1 at 3.04 Å), 3 Au (2 at 2.84 and 1 at 3.01 Å) and 2 Ge at 2.85 Å", "Ge": "6 Ag (4 at 2.84 and 2 at 3.03 Å) and 4 Au at 2.85 Å"}, "lowest_mixture_of_other_formulas": [{"formula": "Ag4Au3", "space_group": "Immm", "share_of_atoms": 0.875, "formation_energy_eV_per_atom": -0.074, "structure_is_from": "Alexandria"}, {"formula": "Ge", "share_of_atoms": 0.125}], "energy_above_that_mixture_meV_per_atom": 115}, "notes_on_the_results": {"notes": ["DFT reaches this structure both by itself and after a learned potential has taken the relaxation's first steps. No distortion of lower symmetry was looked for, except any that an order of spins or orbitals brings, so the crystal may be unstable against one.", "No lower state came from starting with parallel or opposed spins."]}, "run_times": {"relaxation_and_ground_state": ["The learned potential PET-MAD, first guess at the structure, which DFT may not use (8 atoms): 13 s on 4 vCPUs (Intel Xeon).", "r²SCAN single point, 11 runs: from 7 s (8 atoms, 200 k-points, light settings) to 23 s (16 atoms, 100 k-points, spin-polarised, light settings) on 4 vCPUs, summing to 2.0 min.", "r²SCAN single point, 3 runs (16 atoms, spin-polarised, light settings): from 11 s to 15 s (both of those: 120 k-points) on 16 vCPUs (AMD EPYC), summing to 40 s.", "r²SCAN relaxation, 2 runs (8 atoms, 6 steps): 7 s (256 k-points) and 15 s (600 k-points) on 16 vCPUs (AMD EPYC).", "r²SCAN relaxation (8 atoms, 120 k-points, 5 steps): 13 s on 4 vCPUs (Intel Xeon).", "r²SCAN single point with band energies (8 atoms, 320 k-points, bands at 258 k-points): 11 s on 16 vCPUs (AMD EPYC).", "r²SCAN single point with density of states (8 atoms, 144 k-points, 1,152-point k-mesh for the density of states): 21 s on 4 vCPUs (AMD EPYC).", "r²SCAN+SOC single point with density of states (8 atoms, 144 k-points, 1,152-point k-mesh for the density of states): 20 s on 16 vCPUs (AMD EPYC).", "Together these used 36 vCPU-minutes."]}}